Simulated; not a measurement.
{"conductor": "Rh (fcc)", "grain_boundary": "asymmetric 43.2° boundary (5 -8 4)/(-10 -2 1) (Σ35)", "series": ["Asymmetric high-angle grain boundaries in Rh (fcc)", "The asymmetric 43.2° boundary (5 -8 4)/(-10 -2 1) (Σ35) in cubic conductors"], "method_of_the_energies": "Plane-wave PAW DFT in our DFT code, at 0 K, without vibrations or spin–orbit coupling. The periodic cell has 163 atoms, and two boundaries about 15 Å apart, which an inversion makes alike. r²SCAN relaxed its atoms (to 0.015 eV/Å, on a coarser mesh, and without the program's test for saddles) and its third vector. The energies are single points on a mesh of 26 k-points in the whole zone, in a single layer along the normal, with a Gaussian smearing of 0.15 eV extrapolated to none, and with the search for lower electronic states on. Those in PBEsol and RPBE are on r²SCAN's structures, scaled evenly to each method's own bulk volume. The plane waves fade out smoothly around 450 eV in r²SCAN, 450 eV in PBEsol and 450 eV in RPBE. The boundary's energy is the excess over the perfect crystal, on the same k-points in the plane, so that much of their error cancels.", "method_of_the_resistance": "Landauer transmission at zero bias between two semi-infinite perfect crystals, from plane-wave PAW DFT in our DFT code, in r²SCAN, PBEsol and LAK (the meta-GGA of Lebeda, Aschebrock and Kümmel), all on one structure. The junction's potential comes from a slab of 244 atoms, with about 15 Å or more of each crystal, k-points that span 38 Å or more, a Gaussian smearing of 0.1 eV and no search for lower electronic states. Each crystal's potential comes from a bulk run of its own. The plane waves fade out smoothly around 450 eV in r²SCAN, 360 eV in PBEsol and 570 eV in LAK. The conductance per area, G, is averaged over the electrons' energies at 300 K, with the atoms at rest, and is summed over 74 inequivalent k-points in r²SCAN, on a fixed mesh of 12×12. With G₁ and G₂ the perfect crystals' ballistic conductances, the specific resistance is 1/G − (1/G₁ + 1/G₂)/2, a formula that takes the arriving electrons' directions to be randomised. 1 fΩ m² is 10⁻¹⁵ Ω m². The junction is one boundary of the periodic cell, cut midway to the next on each side, and not relaxed again. The program's second, refined self-consistent run was left out.", "structure_found_by": "Learned potentials only proposed the structures. 2 independent searches, and one more from their best, made 3,122 trials on the learned NEP89 and PET-MAD-XS, many with annealing, that varied the grains' slide and the boundary's number of atoms. The learned PET-MAD ranked the best. r²SCAN relaxed 5 candidates, and this is the lowest that ended soundly, as the relaxation's mesh ranked them. No larger repeat was tried, and the search kept the boundary to a layer about 10 Å thick.", "tests": "These tests began from our usual meshes, which have a single layer of k-points along the normal. We tested one randomly drawn high-angle boundary in each of nine conductors, in r²SCAN. Grains about 1.7 times as thick changed the energy by at most 3%. Outside MoSi2, they changed the resistance by 4% in Cu and by under 2% in the rest. In six, 18 Å of each crystal in place of 11, and a finer sum over k-points, each changed the resistance by under 1%. MoSi2's changed by 7% with a longer slab and by 2% with a finer sum. Searches twice as long, from other seeds, changed the energy by at most 1.9% for eight boundaries in elemental metals and eight in compounds, but two of their resistances by 5 and 9%. For one boundary each in CoAl, RhAl, IrAl, NiSi and NiSi2, 22 Å of each crystal in place of 15 changed the resistance by at most 0.4%, though a crystal's potential had strayed by up to 0.5 eV. On 15 ordered grain boundaries in 11 conductors, 25 Å of each crystal in the slab changed the resistance by at most 0.5%. As a second code, SIESTA with TBtrans repeated 21 of our smaller general boundaries and faults in PBEsol, on the same structures and by the same formula. Of those, 9 had guests, and all were drawn at random. Our DFT code's whole resistance differed from SIESTA's by a median 0.9%, and by at most 19%.", "lab_check": "This method missed its lab check. As a share of what measured polycrystals show for each boundary crossed, which is itself uncertain by up to twofold, the median resistance of three to five clean general boundaries was about 110% in Al, 30% in Cu and 30% in Ni. Against less certain measurements it was about 110% in Ag, 50% in Au and 90% in Mo. In Zn the search gave too few boundaries to compare. Earlier studies by this method missed too, as real boundaries in bulk metals resisted more than the calculated ones. These energies haven't been compared with measurements.", "geometry": {"chosen": "At random, from the boundaries with unlike planes on the two sides that fit a small periodic cell, are turned by over 15° and lie over 10° from a symmetric one, leaving out those near Σ3 to Σ11. It stands for a general boundary, but isn't a draw from a real film's.", "lower grain": {"plane": "(5 -8 4)", "along_x": "[0 -1 -2]"}, "upper grain": {"plane": "(-10 -2 1)", "along_x": "[0 -1 -2]"}, "disorientation_deg": 43.2, "that_smallest_equivalent_rotation's_axis_from_the_boundary's_normal_deg": 38, "sigma": 35, "largest_strain_of_either_grain_in_the_plane_percent": 0.0, "r²SCAN_lattice_constants_A": [3.801, 3.801, 3.801]}, "energy_J_m2": {"r²SCAN": 1.72, "PBEsol": 1.9, "RPBE": 1.55}, "resistance": {"r²SCAN": {"specific_resistance_fOhm_m2": 0.433, "conductance_per_fOhm_m2": 1.159, "perfect_crystal's_ballistic_conductance_per_fOhm_m2": {"lower grain": 2.28, "upper grain": 2.37}, "percent_of_channels_reflected": {"lower grain": 49.2, "upper grain": 51.1}, "percent_that_must_reflect_for_want_of_a_channel_at_the_same_wavevector_of_this_cell": {"lower grain": 1.0, "upper grain": 5.0}, "change_in_the_resistance_on_every_other_k_point_percent": 1.2}, "PBEsol": {"specific_resistance_fOhm_m2": 0.437, "conductance_per_fOhm_m2": 1.151, "perfect_crystal's_ballistic_conductance_per_fOhm_m2": {"lower grain": 2.28, "upper grain": 2.36}, "percent_of_channels_reflected": {"lower grain": 49.4, "upper grain": 51.3}, "percent_that_must_reflect_for_want_of_a_channel_at_the_same_wavevector_of_this_cell": {"lower grain": 1.0, "upper grain": 5.0}, "change_in_the_resistance_on_every_other_k_point_percent": 1.1}, "LAK": {"specific_resistance_fOhm_m2": 0.425, "conductance_per_fOhm_m2": 1.175, "perfect_crystal's_ballistic_conductance_per_fOhm_m2": {"lower grain": 2.31, "upper grain": 2.39}, "percent_of_channels_reflected": {"lower grain": 49.0, "upper grain": 50.8}, "percent_that_must_reflect_for_want_of_a_channel_at_the_same_wavevector_of_this_cell": {"lower grain": 2.0, "upper grain": 5.0}, "change_in_the_resistance_on_every_other_k_point_percent": 1.2}}, "its_range_across_methods_as_percent_of_their_mean": 2.9, "resistivity_that_one_such_boundary_across_a_line_every_10_nm_would_add_uOhm_cm": {"r²SCAN": 4.33, "PBEsol": 4.37, "LAK": 4.25}, "resistance_over_that_of_a_wall_that_scatters_every_electron_at_random": {"r²SCAN": 1.0, "PBEsol": 1.0, "LAK": 1.0}, "copper_by_the_same_methods": {"of": "the same boundary", "specific_resistance_fOhm_m2": {"r²SCAN": 0.178, "PBEsol": 0.177, "LAK": 0.183}, "this_one's_over_that": {"r²SCAN": 2.4, "PBEsol": 2.5, "LAK": 2.3}}, "another_form_of_this_boundary": {"about": "In r²SCAN, the next form, as the relaxation's mesh ranked them.", "energy_J_m2": 1.74, "specific_resistance_fOhm_m2": 0.444}, "the_boundary": {"about": "In r²SCAN, against the perfect crystal with as many atoms. An atom is disturbed if its dozen or so nearest neighbours lie, as a root mean square, over 0.27 Å from their places on either side.", "repeat's_area_A2": 74.0, "excess_volume_A3_per_A2": 0.33, "disturbed_atoms_per_nm2": 35.1, "thickness_of_their_layer_A": 4.9, "change_in_pairs_within_3.24_A_per_nm2": {"Rh–Rh": -23.0}, "shortest_distances_A": {"Rh–Rh": {"here": 2.38, "in_the_bulk": 2.69}}, "roomiest_hole's_distance_to_its_atoms_A": {"here": 2.11, "in_the_bulk": 1.9}}, "structure": {"repeat_in_the_plane_A": [[8.4984, 0.0, 0.0], [4.2492, 8.7083, 0.0]], "lower_crystal": {"fills_the_heights_below_A": -0.093, "vectors_A": [[-8.4984, 0.0, 0.0], [-4.2492, -8.7083, 0.0], [1.6997, 2.0734, 0.1855]], "atoms_A": [["Rh", 4.249, 0.0, 0.0]]}, "atoms_between_A": [["Rh", 4.249, 0.0, 0.0], ["Rh", 5.926, 2.058, 0.17], ["Rh", 7.66, 4.149, 0.351], ["Rh", 9.355, 6.227, 0.605], ["Rh", 11.042, 8.29, 0.773], ["Rh", 8.509, 1.651, 0.919], ["Rh", 10.196, 3.72, 1.095], ["Rh", 3.391, 5.808, 1.318], ["Rh", 5.105, 7.892, 1.472], ["Rh", 2.556, 1.242, 1.659], ["Rh", 4.224, 3.309, 1.831], ["Rh", 5.956, 5.398, 2.015], ["Rh", 7.651, 7.475, 2.255], ["Rh", 5.089, 0.815, 2.41], ["Rh", 6.805, 2.907, 2.529], ["Rh", 8.502, 4.969, 2.787], ["Rh", 10.179, 7.04, 3.047], ["Rh", 7.651, 0.418, 3.176], ["Rh", 9.35, 2.468, 3.347], ["Rh", 2.511, 4.535, 3.497], ["Rh", 4.266, 6.662, 3.676], ["Rh", 1.713, 0.017, 3.909], ["Rh", 3.381, 2.072, 4.115], ["Rh", 5.09, 4.137, 4.179], ["Rh", 6.822, 6.23, 4.443], ["Rh", 5.941, 1.725, 4.664], ["Rh", 8.519, 8.289, 4.73], ["Rh", 7.648, 3.7, 4.932], ["Rh", 9.252, 5.831, 5.394], ["Rh", 11.04, 7.827, 5.457], ["Rh", 8.491, 1.224, 5.702], ["Rh", 3.418, 5.374, 5.747], ["Rh", 1.64, 3.282, 5.85], ["Rh", 5.13, 7.475, 6.072], ["Rh", 2.611, 0.797, 6.289], ["Rh", 5.905, 4.874, 6.504], ["Rh", 4.179, 2.953, 6.586], ["Rh", 5.974, 1.047, 6.943], ["Rh", 8.083, 4.223, 7.388], ["Rh", 10.395, 5.145, 7.727], ["Rh", 6.981, 6.877, 7.89], ["Rh", 9.497, 7.565, 7.96], ["Rh", 4.333, 6.048, 8.033], ["Rh", 12.125, 8.529, 8.14], ["Rh", 1.842, 0.6, 8.6], ["Rh", 4.305, 1.433, 8.707], ["Rh", 7.009, 2.298, 8.854], ["Rh", 9.54, 3.051, 9.07], ["Rh", 3.592, 3.85, 9.173], ["Rh", 6.149, 4.738, 9.355], ["Rh", 8.648, 5.621, 9.625], ["Rh", 11.159, 6.444, 9.857], ["Rh", 5.262, 7.287, 10.031], ["Rh", 7.816, 8.065, 10.155], ["Rh", 6.106, 0.198, 10.289], ["Rh", 8.638, 1.042, 10.531], ["Rh", 2.706, 1.848, 10.751], ["Rh", 5.271, 2.689, 10.877], ["Rh", 7.807, 3.517, 11.084], ["Rh", 10.358, 4.343, 11.276], ["Rh", 4.414, 5.176, 11.428], ["Rh", 6.956, 5.999, 11.648], ["Rh", 9.486, 6.846, 11.853], ["Rh", 12.047, 7.67, 12.023], ["Rh", 6.105, 8.504, 12.22], ["Rh", 4.422, 0.61, 12.386], ["Rh", 6.953, 1.433, 12.565], ["Rh", 9.5, 2.275, 12.774], ["Rh", 3.566, 3.093, 12.928], ["Rh", 6.108, 3.922, 13.11], ["Rh", 8.657, 4.762, 13.317], ["Rh", 11.207, 5.579, 13.488], ["Rh", 5.247, 6.409, 13.677], ["Rh", 7.793, 7.244, 13.879], ["Rh", 10.352, 8.073, 14.063], ["Rh", 0.154, 0.195, 14.245], ["Rh", 2.712, 1.028, 14.432], ["Rh", 5.257, 1.856, 14.612], ["Rh", 7.805, 2.684, 14.793], ["Rh", 1.863, 3.514, 14.984], ["Rh", 4.408, 4.343, 15.169], ["Rh", 6.949, 5.17, 15.351]], "upper_crystal": {"fills_the_heights_above_A": 15.447, "vectors_A": [[8.4984, 0.0, 0.0], [-4.2492, 8.7083, 0.0], [2.5495, 0.8294, 0.1855]], "atoms_A": [["Rh", 6.954, 5.172, 15.354]]}}, "run_times": ["r²SCAN relaxation of the bulk, in our DFT code (1 atoms): 8 s on 16 vCPUs (AMD EPYC).", "search for the boundary's low forms, on the learned potentials NEP89, PET-MAD-XS and PET-MAD, 3 runs: 1,858 to 1,932 s each on 32 vCPUs (AMD EPYC, Intel Xeon).", "r²SCAN relaxation of a form of the boundary, in our DFT code, 5 runs (163 to 165 atoms): 169 to 504 s each on 16 vCPUs (AMD EPYC, Intel Xeon 6975P-C).", "r²SCAN single points of the grains' perfect crystals, in our DFT code (1 atoms): 7 s on 16 vCPUs (Intel Xeon Platinum 8488C).", "r²SCAN single point of the bicrystal, in our DFT code, 2 runs (163 to 165 atoms): 85 to 94 s each on one H100.", "r²SCAN single points of the grains' perfect crystals, in our DFT code (1 atoms): 13 s on one H100.", "PBEsol relaxation of the bulk, in our DFT code (1 atoms): 6 s on 16 vCPUs (AMD EPYC).", "PBEsol single point of the bicrystal, in our DFT code (163 atoms): 48 s on one H100.", "PBEsol single points of the grains' perfect crystals, in our DFT code (1 atoms): 12 s on one H100.", "RPBE relaxation of the bulk, in our DFT code (1 atoms): 6 s on 16 vCPUs (AMD EPYC).", "RPBE single point of the bicrystal, in our DFT code (163 atoms): 51 s on one H100.", "RPBE single points of the grains' perfect crystals, in our DFT code (1 atoms): 13 s on one H100.", "r²SCAN transmission in our DFT code, 2 runs (244 to 245 atoms): 192 to 211 s each on one H100.", "PBEsol transmission in our DFT code (244 atoms): 160 s on one H100.", "LAK transmission in our DFT code (244 atoms): 243 s on one H100."]}